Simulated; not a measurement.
{"formula": "CoIr3", "space_group": "Pmm2", "property": "optical response and colour of a metal", "method": {"name": "r²SCAN", "program": "dft", "known_error": "In our tests on 21 metals, its reflectance near 633 nm missed the measured one by 4 percentage points in the median, but by 19 to 28 in copper, TiN and AuAl₂, and in an earlier test by 38 in VN."}, "notes": ["The spectrum is that of independent particles, without local fields or spin–orbit coupling. The free electrons' damping isn't calculated, but taken as 0.1 eV. The transitions between bands are smeared by 0.1 eV, and their lifetimes, which would smooth peaks and dips, are left out.", "A reflectance is a flat surface's at normal incidence, and the colour is that of its mirror reflection in daylight. They and ε are means over polarisations. The film is free-standing and has that mean ε, and the sunlight is AM1.5G. The sphere is far smaller than the wavelength, and a value for a range is a mean over photon energy.", "These are the figures of the magnetic order that is given, and can change much with that order. The plasma energy and colour can be far off if the moments are false.", "The lowest plasmon is taken as the first energy at which ε₁ rises through zero with an ε₂ under 2, or under 5 if that zero is sharp.", "The remaining notes are on the crystal's structure and ground state.", "r²SCAN puts the magnetic metals Cr, Fe and Co too low in energy beside many of their compounds, so one that has been made can seem unstable, most of all where that element is among its competing phases.", "r²SCAN can give a metal moments that are too large, or that the real one lacks, and can choose the wrong order."], "caution": "The crystal's structure or ground state is in some doubt; see the notes after the results.", "structure": {"cell": {"a": 2.701, "b": 4.31, "c": 4.673}, "sites": [["Co", "1a", 0, 0, 0], ["Ir", "1b", 0, 0.5, 0.3283], ["Ir", "1c", 0.5, 0, 0.499], ["Ir", "1d", 0.5, 0.5, 0.8353]], "relaxed_in": "r²SCAN", "starting_structure": "a calculated one from the Alexandria database"}, "values": {"unscreened_plasma_energy_of_free_electrons_eV": 6.22, "least_unscreened_plasma_energy_over_polarisations_eV": 5.76, "polarisation_of_plasmon_and_onset": "along a", "lowest_plasmon_eV": null, "interband_onset_eV": null, "reflectance_percent": {"450 nm": 68, "550 nm": 69, "633 nm": 70, "650 nm": 70}, "permittivity_at_633_nm": {"ε1": -12, "ε2": 44}, "interband_ε2": {"0.5 eV": 93, "0.75 eV": 81, "1 eV": 65, "1.25 eV": 50, "1.5 eV": 45, "2 eV": 42, "3 eV": 23, "5 eV": 8.9}, "plasmonic_quality_−ε1/ε2_at_633_nm": 0.27, "colour_CIELAB": {"L*": 86, "a*": 0, "b*": 1, "C*": 1}, "sunlight_absorbed_by_an_opaque_piece_percent": 29, "daylight_through_a_10_nm_film_percent": 10, "width_of_hyperbolic_range_eV": 0.0, "absorption_of_a_small_sphere_in_water_um2_per_um3": {"400 to 700 nm": 8.0, "700 to 1350 nm": 2.8}, "mean_interband_ε2_from_800_to_2500_nm": 65}, "ground_state": {"method": "r²SCAN", "program": "dft", "energy_above_hull_meV_per_atom": 32, "magnetic_order": "ferromagnetic"}, "notes_on_the_results": {"notes": ["The free electrons' plasma energy is 6.22 eV (7.0 along a, 5.8 along b and 5.8 along c). The plasmon is given for light polarised along a, where the crystal conducts best. That polarisation's ε₁ first rises through zero at 8.01 eV, but with an ε₂ of 3.4 that is too damped to count as a plasmon. With such a loss a zero counts only if its width is under a fifth of its energy, and this one's width is 4.03 eV. That polarisation has no plasmon up to 24 eV.", "For light polarised along a, the ε₂ of the transitions between bands is already over 1 at 0.3 eV, the lowest energy that is looked at, so no onset is given.", "At 633 nm, depending on the polarisation, it reflects 67% along a, 75% along b and 68% along c, a contrast of 8 points.", "The absorption of a small sphere of it in water has no strong, clear peak between 0.5 and 5 eV, but rises to 50 μm² per μm³ by 5 eV. The sphere's plasmon needs ε₁ near −3.5 and a small ε₂.", "From 1.34 eV to 1.83 eV, ε₁ is negative for one polarisation and positive for another. But to count as hyperbolic it has to be larger in size than ε₂ in both, and no such range is 0.05 eV wide. Within that stretch it comes nearest at 1.68 eV, where ε is −0.85 + 42i along a, −13 + 51i along b and 4.2 + 45i along c.", "The remaining notes are on the crystal's structure and ground state.", "Another structure of this formula, one built by analogy with a form of NiIr₃, in space group I4/mmm, lies 30 meV per atom below the crystal."]}, "run_times": {"this_property": ["r²SCAN single point with independent-particle optics (4 atoms, 4,056 k-points, 2,028-point k-mesh for the optics, 76 bands, k·p interpolation between the k-points, spin-polarised): 94 s on 16 vCPUs (AMD EPYC)."]}}